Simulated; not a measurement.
{"formula": "MoP", "space_group": "I4_1md", "property": "Bader charges", "method": {"name": "r²SCAN, with Bader's analysis of the density", "program": "our DFT code", "known_error": "In our tests on over 100 crystals, our DFT code's and VASP's mean charges of an element differed by 0.01 e in the median, and by about 0.3 e at most, in perchlorates, where our DFT code's match a calculation with all the electrons."}, "notes": ["A Bader charge is not an oxidation state: in a salt it's usually smaller, and in an alloy it also counts how the atoms share the space.", "Our own script averages the atoms' charges, and gives any maximum of the density on a bond between two like atoms of a non-metal or metalloid to those atoms.", "Electrons between the atoms, as in an electride, count as an atom's unless the density has a maximum there."], "structure": {"cell": {"a": 3.211, "c": 11.209}, "sites": [["Mo", "4a", 0, 0, 0], ["P", "4a", 0, 0, 0.4178]], "relaxed_in": "r²SCAN", "starting_structure": "a calculated one from the Alexandria database"}, "values": {"mean_charges_e": {"Mo": 0.82, "P": -0.82}, "mean_basin_volumes_Å3": {"Mo": 13.6, "P": 15.3}}, "ground_state": {"method": "r²SCAN", "program": "our DFT code", "energy_above_hull_meV_per_atom": 46, "magnetic_order": "none"}, "notes_on_the_results": {"notes": ["The remaining notes are on the crystal's structure and ground state.", "The crystal lies 46 meV per atom above another structure of this formula, a measured one (COD 1539074) in space group P-6m2."]}, "run_times": {"this_property": ["Our DFT code, r²SCAN single point with Bader charges (4 atoms, 3,888 k-points): 16 s on 4 vCPUs (AMD EPYC)."]}}